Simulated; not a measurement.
{"formula": "Cr2MnGaN", "space_group": "Pmm2", "property": "magnetocrystalline anisotropy and orbital moments", "method": {"name": "r²SCAN with spin–orbit coupling, in the projected form, by second variation, summed by tetrahedra", "program": "dft", "known_error": "On 20 ferromagnetic metals in our tests, given their measured structures and orders, it had the measured easy direction for 16 and the anisotropy constant within a factor of two for 10, but another order can reverse its sign. r²SCAN has no unique form for spins that can tilt. On 60 random magnets with small cells, in the DFT code but with smearing, older PAW data and coarser k-meshes, the spin–orbit part in its multicollinear form, which we trust less, differed from the projected form's by a median of 21%, and had the other sign for 6. In the projected form, second variation came within 10% of self-consistent runs for 56 of the 58 of those that had both."}, "notes": ["The remaining notes are on the crystal's structure and ground state.", "A non-collinear magnetic order, of which none was calculated, may be lower.", "r²SCAN can give a metal moments that are too large, or that the real one lacks, and can choose the wrong order.", "r²SCAN puts the magnetic metals Cr, Fe and Co too low in energy beside many of their compounds, so this crystal's energy above the hull may be too high."], "caution": "Some of these results are doubtful; see the notes after them.", "values": {"anisotropy_constant_MJ_per_m3": 0.13, "anisotropy_energy_meV_per_magnetic_atom": 0.017, "easy_axis": "c", "hard_axis": "b", "direction_is_clear_of_the_k_point_error": true, "orbital_moments_μB": {"spins along c": {"Cr1": -0.011, "Cr2": -0.016, "Mn": 0.006}, "spins along a": {"Cr1": -0.012, "Cr2": -0.018, "Mn": 0.012}}}, "structure": {"cell": {"a": 3.953, "b": 4.005, "c": 3.957}, "sites": [["Cr", "1a", 0, 0, 0], ["Cr", "1b", 0, 0.5, 0.4509], ["Mn", "1c", 0.5, 0, 0.537], ["Ga", "1d", 0.5, 0.5, 0.9971], ["N", "1a", 0, 0, 0.5014]], "relaxed_in": "r²SCAN", "starting_structure": "a calculated one from the Alexandria database"}, "ground_state": {"method": "r²SCAN", "program": "dft", "energy_above_hull_meV_per_atom": 73, "magnetic_order": "antiferromagnetic"}, "notes_on_the_results": {"notes": ["In the calculated order, spins are opposed in all of the Cr1–Cr2 pairs at 2.68 Å and in all of the Cr1–Mn pairs at 2.70 Å. An element's sites are numbered as they come in the structure. The real crystal's pattern can be another.", "Spin–orbit coupling is added to the collinear state by second variation. In r²SCAN the spin moments within atomic spheres are Cr1 ±2.36, Cr2 ±2.43, Mn ±3.13 μB. The magnetic atoms are taken to be those of Cr1, Cr2 and Mn.", "The easiest direction is c. Spins along a cost 0.0165 meV per magnetic atom more, and along b, the hardest, 0.0272. The barrier between the first two is K = 0.127 MJ/m³, to within about 0.015 from the k-points and how they are summed.", "In meV per magnetic atom, the energy along a less that along c is made of +0.0021 from spin–orbit coupling in second variation with smearing, −0.0027 from removing the smearing and +0.0171 from the dipolar fields between the atoms (without a sample's shape). Half the change in each element's spin–orbit energy is Cr −0.0465, Mn +0.0653, Ga −0.0172, N +0.0011. That splits what two elements cause together equally between them, and would add up to the first part if second order were exact. The shares leave out what removing the smearing adds, so they are at best a rough guide to which element causes the anisotropy.", "Orbital moments are means over a site's atoms, projected on orthogonalised (Löwdin) atomic orbitals, in second variation, and positive where parallel to the atom's spin.", "The elements' parts nearly cancel, so second variation may be far off a self-consistent result.", "The dipolar part is summed over the spin density of the run without spin–orbit coupling. It leaves out each atom's field on itself, taking an atom to be all the points that lie nearest to it. With touching spheres as the atoms, it would be +0.0180 meV per magnetic atom, in place of +0.0171.", "In its projected form, r²SCAN sees the spin density only along the direction that is being tested, so a tilt of the spins away from that direction has no exchange field.", "The finest k-mesh has 3,600 points. The directions' energies are summed on it by tetrahedra, which have no smearing but converge more slowly with the k-mesh. The density, the spin and orbital moments and the elements' shares have a Gaussian smearing of 0.1 eV. The PAW data and the cutoff, of 561 eV, are the defaults of the DFT code.", "The anisotropy is for 0 K, and includes the dipolar energy. We haven't tested the orbital moments against measurements. The anisotropy belongs to the distorted crystal, and can be quite different in space group P4/mmm, with which the relaxation began.", "The remaining notes are on the crystal's structure and ground state.", "The crystal's relaxation began in space group P4/mmm with 5 atoms in the primitive cell, and didn't keep that symmetry."]}, "run_times": {"this_property": ["r²SCAN single point (10 atoms, 450 k-points, spin-polarised): 42 s on 4 vCPUs (Intel Xeon).", "NumPy and SciPy, dipolar sum over the spin density: 4 s on 4 vCPUs (Intel Xeon).", "r²SCAN single point with force-theorem magnetic anisotropy, continued from the converged state (10 atoms, 450 k-points, 3,600-point k-mesh for the non-self-consistent bands, spin-polarised): 6.9 min on 4 vCPUs (Intel Xeon).", "Together these used 31 vCPU-minutes."]}}